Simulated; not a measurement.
{"formula": "NiMnP2O7", "space_group": "C2", "property": "Raman spectrum", "method": {"name": "harmonic modes at Γ, from force constants by displacements in r²SCAN+U, and Born charges and Raman tensors by perturbation theory in PBEsol, with Placzek's formula for a powder's areas at 532 nm and 300 K, off resonance", "program": "The DFT code, with our own scripts for the modes, their symmetries and their areas", "known_error": "In our tests on 11 magnets with a gap, ten of them with a U, half of 62 measured Raman lines were met within 1.2%, and nine in ten within 3.8%."}, "notes": ["Strongest means of largest area. Widths aren't calculated, and a narrow line may stand taller.", "At third order the DFT code takes a magnet only in a GGA without a U, whose gap is usually far too narrow, and the response may then be several times too large. So the lines' areas, the permittivity and any longitudinal frequency are unsettled, and nothing that rests on them counts as a value.", "Only a few kinds of bond are examined in naming a mode's motion, so it may also stretch others.", "Scattering by magnons is left out.", "The remaining notes are on the crystal's structure and ground state.", "In our tests on oxides, the gap in r²SCAN with a U missed measured ones by 0.5 eV on average, and was about as often too wide as too narrow.", "r²SCAN+U can choose the wrong magnetic order, or give one to a crystal that really has none."], "caution": "Some of these results are doubtful; see the notes after them.", "structure": {"cell": {"a": 6.536, "b": 8.378, "c": 4.507, "beta": 102.61}, "sites": [["Ni", "2a", 0, 0, 0], ["Mn", "2a", 0, 0.3781, 0], ["P", "4c", 0.2157, 0.6757, 0.4094], ["O", "2b", 0, 0.6331, 0.5], ["O", "4c", 0.1265, 0.1837, 0.2872], ["O", "4c", 0.2023, 0.8316, 0.2365], ["O", "4c", 0.2461, 0.5313, 0.2155]], "relaxed_in": "r²SCAN+U (U = 2.4 eV on Ni and 1.7 eV on Mn)", "starting_structure": "a calculated one from the Materials Project"}, "values": {"lines_allowed_by_symmetry": 30, "strongest_line_cm-1": null, "strongest_line_percent_of_area": null, "strongest_line_efficiency_1e-9_per_cm_per_sr": null, "total_efficiency_1e-9_per_cm_per_sr": null, "lines": [{"frequency_cm-1": 84, "symmetry": "B", "area_percent_of_strongest": null, "kinetic_energy_and_motion": "Mn 76%, O 15%; stretches Mn–O"}, {"frequency_cm-1": 142, "symmetry": "A", "area_percent_of_strongest": null, "kinetic_energy_and_motion": "O 83%; bends P₂O₇ groups"}, {"frequency_cm-1": 146, "symmetry": "B", "area_percent_of_strongest": null, "kinetic_energy_and_motion": "O 68%, Ni 20%; bends P₂O₇ groups"}, {"frequency_cm-1": 169, "symmetry": "B", "area_percent_of_strongest": null, "kinetic_energy_and_motion": "Mn 41%, O 40%"}, {"frequency_cm-1": 179, "symmetry": "A", "area_percent_of_strongest": null, "kinetic_energy_and_motion": "O 44%, Mn 39%"}, {"frequency_cm-1": 212, "symmetry": "B", "area_percent_of_strongest": null, "kinetic_energy_and_motion": "O 86%; turns P₂O₇ groups"}, {"frequency_cm-1": 215, "symmetry": "B", "area_percent_of_strongest": null, "kinetic_energy_and_motion": "Ni 70%, O 19%"}, {"frequency_cm-1": 215, "symmetry": "A", "area_percent_of_strongest": null, "kinetic_energy_and_motion": "O 64%, Ni 28%; bends P₂O₇ groups"}, {"frequency_cm-1": 272, "symmetry": "B", "area_percent_of_strongest": null, "kinetic_energy_and_motion": "Ni 42%, O 38%"}, {"frequency_cm-1": 293, "symmetry": "A", "area_percent_of_strongest": null, "kinetic_energy_and_motion": "O 59%, Ni 19%; turns P₂O₇ groups"}, {"frequency_cm-1": 318, "symmetry": "A", "area_percent_of_strongest": null, "kinetic_energy_and_motion": "O 53%, Mn 18%, Ni 17%"}, {"frequency_cm-1": 355, "symmetry": "B", "area_percent_of_strongest": null, "kinetic_energy_and_motion": "O 64%, P 18%; turns P₂O₇ groups"}, {"frequency_cm-1": 366, "symmetry": "B", "area_percent_of_strongest": null, "kinetic_energy_and_motion": "O 94%; bends P₂O₇ groups"}, {"frequency_cm-1": 391, "symmetry": "A", "area_percent_of_strongest": null, "kinetic_energy_and_motion": "O 95%; bends P₂O₇ groups"}, {"frequency_cm-1": 420, "symmetry": "A", "area_percent_of_strongest": null, "kinetic_energy_and_motion": "O 83%; bends P₂O₇ groups"}, {"frequency_cm-1": 425, "symmetry": "B", "area_percent_of_strongest": null, "kinetic_energy_and_motion": "O 88%; bends P₂O₇ groups"}, {"frequency_cm-1": 510, "symmetry": "A", "area_percent_of_strongest": null, "kinetic_energy_and_motion": "O 93%; bends P₂O₇ groups"}, {"frequency_cm-1": 513, "symmetry": "B", "area_percent_of_strongest": null, "kinetic_energy_and_motion": "O 63%, P 34%; bends P₂O₇ groups"}, {"frequency_cm-1": 522, "symmetry": "A", "area_percent_of_strongest": null, "kinetic_energy_and_motion": "O 63%, P 35%; bends P₂O₇ groups"}, {"frequency_cm-1": 528, "symmetry": "B", "area_percent_of_strongest": null, "kinetic_energy_and_motion": "O 77%, P 22%; bends P₂O₇ groups"}, {"frequency_cm-1": 566, "symmetry": "B", "area_percent_of_strongest": null, "kinetic_energy_and_motion": "O 74%, P 25%; bends P₂O₇ groups"}, {"frequency_cm-1": 575, "symmetry": "A", "area_percent_of_strongest": null, "kinetic_energy_and_motion": "O 82%, P 18%; bends P₂O₇ groups"}, {"frequency_cm-1": 713, "symmetry": "A", "area_percent_of_strongest": null, "kinetic_energy_and_motion": "P 59%, O 41%; stretches P–O symmetrically"}, {"frequency_cm-1": 929, "symmetry": "B", "area_percent_of_strongest": null, "kinetic_energy_and_motion": "O 86%; stretches P–O"}, {"frequency_cm-1": 1024, "symmetry": "A", "area_percent_of_strongest": null, "kinetic_energy_and_motion": "O 74%, P 26%; stretches P–O"}, {"frequency_cm-1": 1063, "symmetry": "B", "area_percent_of_strongest": null, "kinetic_energy_and_motion": "O 64%, P 36%; stretches P–O antisymmetrically"}, {"frequency_cm-1": 1074, "symmetry": "A", "area_percent_of_strongest": null, "kinetic_energy_and_motion": "O 65%, P 35%; stretches P–O"}, {"frequency_cm-1": 1077, "symmetry": "B", "area_percent_of_strongest": null, "kinetic_energy_and_motion": "O 88%; stretches P–O antisymmetrically"}, {"frequency_cm-1": 1103, "symmetry": "A", "area_percent_of_strongest": null, "kinetic_energy_and_motion": "O 60%, P 40%; stretches P–O antisymmetrically"}, {"frequency_cm-1": 1120, "symmetry": "B", "area_percent_of_strongest": null, "kinetic_energy_and_motion": "O 59%, P 41%; stretches P–O antisymmetrically"}], "optical_modes_by_where_symmetry_allows_them": {"Raman and infrared": "14A + 16B"}, "mean_electronic_permittivity_in_PBEsol": null}, "ground_state": {"method": "r²SCAN+U", "program": "dft", "energy_above_hull_meV_per_atom": 0, "magnetic_order": "antiferromagnetic"}, "notes_on_the_results": {"notes": ["By the unsettled areas, the line of largest area, at 510 cm⁻¹ and of symmetry A, has an efficiency of 2937 × 10⁻⁹ per cm and steradian, and 32% of the area of all the transverse lines. Together, they have 9193 × 10⁻⁹ per cm and steradian.", "The line at 142 cm⁻¹ is 83% as strong as the strongest, so a small error could make them change places.", "In the vibration at 510 cm⁻¹, with the largest move of an atom taken as 0.1 Å, the first-order changes of length include +0.02 to +0.08 Å for Ni–O (2.06 to 2.11 Å long, and changing most at 2.11) and −0.06 to −0.02 Å for Mn–O (2.12 to 2.45 Å long, and changing most at 2.45).", "For the three strongest lines by the unsettled areas, the sites with at least 15% of the kinetic energy are: O4 (40%), O1 (25%) and O3 (20%) in the A line at 510 cm⁻¹; O1 (45%) and O3 (31%) in the A line at 142 cm⁻¹; O2 (52%), P (18%) and O4 (15%) in the A line at 575 cm⁻¹. An element's sites are numbered in the structure's order.", "With a least direct gap of only 0.82 eV in PBEsol, the Raman strengths are rough, and in our test a gap of 1.2 eV gave ZnO the wrong strongest line. They grow fast as a gap narrows, so any error in the gap shows in them, and a laser of 2.33 eV that is near the real gap, or above it, gives other strengths, by resonance.", "Polar modes are given at their transverse frequencies, with only the Raman area that is scattered within about 15 cm⁻¹ of those. Their longitudinal and oblique waves scatter at other frequencies, up to 1201 cm⁻¹, and are left out of the lines, the total and the shares.", "A separate calculation of its harmonic spectrum, by frozen waves, found no imaginary mode at its own wavevectors."]}, "run_times": {"this_property": ["r²SCAN+U finite-difference Γ-point phonons with their ground state (22 atoms, 40 k-points, spin-polarised): 17 s on one H100 GPU.", "PBEsol single point (22 atoms, 40 k-points, spin-polarised): 17 s on 4 vCPUs (Intel Xeon).", "PBEsol single point (22 atoms, 144 k-points, spin-polarised): 20 s on 16 vCPUs (Intel Xeon).", "PBEsol DFPT Raman tensors and χ⁽²⁾ with their ground state (22 atoms, 60 k-points, 96-point k-mesh for the field's response in a reduced basis, spin-polarised): 23 min on 16 vCPUs (Intel Xeon).", "PBEsol DFPT permittivity and Born charges with their ground state (22 atoms, 40 k-points, further k-points of its own for the field's response, spin-polarised): 33 s on 16 vCPUs (Intel Xeon).", "PBEsol single point with band energies, 2 runs (22 atoms, 144 k-points, spin-polarised): 28 s (bands at 40 k-points) and 73 s (bands at 176 k-points) on 16 vCPUs (Intel Xeon).", "Together these used 6.7 vCPU-hours and 17 s of an H100."]}}